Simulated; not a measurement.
{"material": "amorphous Hf₅₈Ti₃₃Si₉ oxide", "family": "amorphous high-κ oxides", "design": {"base": "Hf", "second": "Si", "second_percent": 9, "third": "Ti", "third_percent": 33, "fourth": null, "fourth_percent": 0, "nitrogen": 0}, "nominal_atomic_percent": {"Hf": 19.33, "O": 66.67, "Si": 3.0, "Ti": 11.0}, "method": "One cell of this glass, which learned potentials quenched from the melt and DFT then relaxed. One cell's values scatter about the glass's. Springs kept the hot anions from pairing. So fast a quench leaves more disorder than a real glass has, and the composition may really crystallise or unmix. VASP then calculated the cells in r²SCAN+rVV10 at one k-point, without spin. A cell counts as relaxed if no force is over 0.15 eV/Å. A learned potential proposes how the ions follow a strain or a field, and directions in which it slides are pinned. That can leave one cell's modulus a fifth too high. The moduli are Voigt's averages, an upper bound. Neighbours are counted within 1.32 times the cation's usual distance to its three nearest anions, and their means are over the cations. The mean bond length averages each kind of bond's median. The formation energy is from the elements' crystals and molecules, whose runs had their own cutoff and k-meshes, with no correction. The electrons' responses are plain r²SCAN's. The spectrum is of independent electrons on a finer mesh, with the empty bands raised by HSE06's shift. Tauc's line is fitted where α is 30,000 to 200,000 per cm, and no gap is given where it ends well below the cells' lowest transitions. The index is at 633 nm, from ε∞ in a finite field, with that spectrum's dispersion.", "check_against_measurements": {"summary": "Against measurements on dense films and bulk glasses of oxides and oxynitrides, this method's mean error, and its root-mean-square error in a change, were: density 1% low and 5% (45 cases); Young's modulus 18% low and 21% (29 cases); index 1% high and 3% (34 cases); dielectric constant κ 3% low and 37% (76 cases); Tauc gap 13% low and 23% (31 cases, and 1 with no value). Over amorphous materials of all sorts, they were 1% high and 2% for 50 bond lengths, and 1% high and 13% for 53 coordination numbers. No formation energy or thermal conductivity was compared.", "properties": {"density": {"bar": "met", "least_change_taken_as_resolved": "12%"}, "Young's modulus": {"bar": "missed, with an error in a change of 21% (23% among films), against a bar of 11% and 64% for predicting no change", "least_change_taken_as_resolved": "26%"}, "refractive index": {"bar": "missed, with an error in a change of 4.1% among films, against a bar of 3.5% and 19% for predicting no change", "least_change_taken_as_resolved": "7%"}, "dielectric constant κ": {"bar": "missed, with an error in a change of 37% (45% among films), against a bar of 15% and 90% for predicting no change", "least_change_taken_as_resolved": "57%"}, "Tauc gap": {"bar": "missed, with an error in a change of 23%, against a bar of 9% and 39% for predicting no change", "least_change_taken_as_resolved": "26%"}, "mean bond length": {"bar": "missed, with an error in a change of 2.7% among films, against a bar of 2% and 22% for predicting no change", "least_change_taken_as_resolved": "4%"}, "mean coordination number": {"bar": "missed, with an error in a change of 13% (15% among films), against a bar of 10% and 69% for predicting no change", "least_change_taken_as_resolved": "17%"}}}, "atoms_in_the_cell": {"Hf": 20, "O": 68, "Si": 3, "Ti": 11}, "density_g_per_cm3": 7.004, "youngs_modulus_gpa": 121.296, "mean_coordination": 6.088, "mean_bond_length_angstrom": 2.037, "formation_energy_ev_per_atom": -3.511, "bulk_modulus_gpa": 114.755, "shear_modulus_gpa": 45.812, "failures": [], "structure_from_the_learned_potential": {"cubic_cell_side_angstrom": 10.902, "positions_angstrom": {"Hf": [[9.311, 1.153, 3.376], [6.454, 9.916, 2.44], [0.85, 6.592, 1.334], [1.158, 5.889, 8.514], [6.852, 6.706, 1.32], [10.046, 3.289, 5.924], [5.767, 4.992, 9.645], [1.248, 3.778, 2.871], [9.255, 6.457, 4.051], [0.478, 8.868, 4.201], [2.631, 3.774, 10.186], [7.074, 0.555, 5.77], [7.395, 9.73, 10.26], [4.326, 8.325, 10.259], [1.169, 1.801, 8.066], [4.459, 10.822, 7.87], [4.16, 6.624, 7.51], [4.212, 4.778, 1.809], [4.665, 1.469, 0.881], [8.972, 3.905, 9.022]], "O": [[3.466, 8.398, 1.188], [8.304, 5.706, 2.415], [3.441, 8.936, 7.163], [8.927, 9.099, 9.048], [6.234, 0.302, 0.872], [3.146, 2.269, 4.001], [2.691, 7.374, 8.964], [7.246, 7.963, 3.007], [0.864, 10.687, 8.684], [7.104, 4.752, 0.533], [9.789, 4.59, 4.45], [4.855, 7.362, 5.695], [5.98, 8.629, 0.736], [4.953, 6.115, 0.43], [4.599, 3.575, 0.031], [3.066, 0.169, 0.99], [0.207, 2.174, 3.478], [1.61, 10.716, 3.577], [0.652, 9.43, 6.285], [5.595, 10.093, 6.145], [5.575, 9.664, 9.247], [10.122, 10.182, 3.111], [8.677, 7.269, 7.405], [1.789, 4.444, 4.654], [7.949, 7.467, 10.714], [7.429, 6.385, 5.153], [0.262, 7.825, 8.203], [0.193, 5.072, 6.68], [10.185, 5.587, 9.192], [8.443, 2.533, 2.265], [8.445, 4.232, 6.878], [1.263, 8.618, 2.147], [7.711, 5.62, 8.972], [3.056, 1.291, 7.788], [8.408, 9.801, 1.185], [10.174, 7.596, 2.617], [2.645, 8.626, 4.239], [10.574, 7.72, 0.071], [1.74, 1.859, 10.162], [9.507, 3.488, 10.851], [3.28, 0.029, 5.54], [8.543, 10.291, 6.613], [2.99, 9.83, 9.507], [3.836, 4.904, 8.872], [6.168, 1.196, 7.55], [5.776, 5.327, 7.278], [1.633, 5.487, 10.577], [7.529, 0.03, 3.788], [6.929, 3.198, 9.172], [0.817, 1.894, 6.047], [10.786, 4.887, 1.897], [1.531, 3.795, 8.496], [0.584, 6.773, 4.614], [0.251, 10.479, 0.502], [5.067, 2.923, 2.478], [4.757, 0.457, 2.89], [8.829, 1.792, 5.217], [5.014, 1.342, 9.717], [10.076, 2.596, 7.962], [5.07, 8.922, 3.657], [2.487, 5.702, 2.282], [9.536, 8.276, 5.138], [5.378, 7.065, 9.066], [5.744, 1.898, 4.939], [7.702, 0.7, 9.608], [5.448, 5.942, 3.009], [2.577, 3.338, 1.403], [2.338, 6.205, 6.641]], "Si": [[4.731, 1.886, 3.731], [6.512, 1.631, 9.085], [1.239, 5.638, 5.559]], "Ti": [[7.525, 5.782, 7.012], [1.998, 1.058, 4.786], [1.723, 0.059, 10.521], [2.889, 9.482, 2.45], [4.047, 9.198, 5.324], [1.631, 9.069, 8.013], [9.185, 7.27, 9.39], [10.142, 9.208, 1.395], [5.98, 7.187, 4.208], [9.598, 8.912, 6.88], [8.694, 4.094, 1.424]]}}, "structure_relaxed_by_dft": {"cubic_cell_side_angstrom": 10.77, "positions_angstrom": {"Hf": [[9.212, 1.137, 3.294], [6.362, 9.87, 2.409], [0.945, 6.584, 1.326], [1.143, 5.783, 8.453], [6.76, 6.641, 1.263], [10.04, 3.258, 5.776], [5.671, 4.931, 9.462], [1.219, 3.737, 2.807], [9.123, 6.396, 3.981], [0.484, 8.771, 4.223], [2.602, 3.647, 10.03], [7.072, 0.626, 5.707], [7.307, 9.655, 10.115], [4.276, 8.208, 10.133], [1.036, 1.686, 8.019], [4.336, 10.727, 7.755], [4.093, 6.543, 7.364], [4.152, 4.729, 1.749], [4.603, 1.482, 0.911], [8.849, 3.83, 8.895]], "O": [[3.116, 8.025, 1.033], [8.172, 5.657, 2.353], [3.446, 8.796, 7.07], [8.855, 9.031, 8.909], [6.2, 0.353, 0.829], [3.203, 2.355, 4.034], [2.621, 7.296, 8.831], [7.132, 7.928, 2.983], [0.792, 10.481, 8.663], [7.039, 4.721, 0.451], [9.596, 4.518, 4.324], [4.799, 7.29, 5.566], [5.834, 8.57, 0.737], [4.888, 6.082, 0.372], [4.567, 3.548, 10.765], [3.153, 10.764, 1.024], [0.245, 2.098, 3.444], [1.773, 10.586, 3.506], [0.681, 9.324, 6.264], [5.622, 9.948, 5.888], [5.544, 9.562, 9.078], [10.054, 10.067, 3.128], [8.526, 7.201, 7.311], [1.438, 4.17, 4.779], [7.86, 7.452, 10.575], [7.313, 6.282, 5.051], [0.213, 7.695, 8.117], [0.047, 5.133, 6.672], [10.055, 5.497, 9.194], [8.292, 2.514, 2.221], [8.341, 4.154, 6.744], [1.219, 8.482, 2.257], [7.615, 5.57, 8.835], [2.973, 1.361, 7.791], [8.293, 9.726, 1.207], [9.985, 7.505, 2.532], [2.592, 8.462, 4.277], [10.545, 7.669, 0.066], [1.682, 1.77, 10.115], [9.399, 3.325, 10.695], [3.29, 0.072, 5.621], [8.527, 10.278, 6.581], [2.988, 9.727, 9.349], [3.714, 4.85, 8.707], [6.035, 1.173, 7.434], [5.674, 5.22, 7.169], [1.714, 5.39, 10.506], [7.478, 0.025, 3.77], [6.81, 3.176, 9.014], [0.808, 1.726, 5.995], [10.665, 4.845, 1.806], [1.405, 3.704, 8.414], [0.56, 6.652, 4.485], [0.272, 10.395, 0.605], [5.094, 3.009, 2.441], [4.828, 0.593, 2.916], [8.775, 1.798, 5.124], [4.914, 1.321, 9.616], [9.907, 2.52, 7.807], [4.796, 8.82, 3.373], [2.44, 5.512, 2.457], [9.424, 8.183, 5.116], [5.312, 7.004, 8.895], [5.823, 2.075, 4.926], [7.649, 0.74, 9.443], [5.397, 5.862, 2.92], [2.588, 3.197, 1.38], [2.281, 6.103, 6.526]], "Si": [[4.795, 2.023, 3.74], [6.4, 1.612, 8.964], [1.125, 5.559, 5.523]], "Ti": [[7.425, 5.675, 6.891], [2.05, 1.079, 4.724], [1.726, 0.001, 10.463], [2.934, 9.209, 2.438], [4.041, 9.118, 5.25], [1.621, 8.911, 7.952], [9.063, 7.164, 9.226], [10.001, 9.077, 1.41], [5.918, 7.083, 4.116], [9.499, 8.846, 6.866], [8.618, 4.048, 1.378]]}}, "run_times": ["melt and quench on the learned potential PET-MAD-S 1.6 (with VASP's single points, to correct its pressure), 6 runs (99 to 102 atoms): 7,117 to 8,362 s each on 4 vCPUs (AMD EPYC).", "r²SCAN+rVV10 relaxation in VASP, 6 runs (99 to 102 atoms): 370 to 2,966 s each on 16 vCPUs (AMD EPYC, Intel Xeon).", "r²SCAN response to a field in VASP, 4 runs (99 to 102 atoms): 1,689 to 2,673 s each on 16 vCPUs (AMD EPYC, Intel Xeon).", "r²SCAN+rVV10 force constants in VASP, 4 runs (99 to 102 atoms): 881 to 2,260 s each on 16 vCPUs (AMD EPYC, Intel Xeon).", "r²SCAN+rVV10 elastic constants in VASP, 6 runs (99 to 102 atoms): 1,069 to 3,431 s each on 16 vCPUs (AMD EPYC, Intel Xeon).", "HSE06 levels in VASP, 4 runs (99 to 102 atoms): 187 to 385 s each on 16 vCPUs (AMD EPYC, Intel Xeon).", "r²SCAN optical spectrum in VASP, 4 runs (99 to 102 atoms): 658 to 1,050 s each on 16 vCPUs (AMD EPYC, Intel Xeon)."]}